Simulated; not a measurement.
{"material": "amorphous SiO₂/largely crystalline HfO₂ with an oxide layer of 50% La and 50% Sm", "family": "dipole layers between amorphous silica and largely crystalline hafnia", "design": {"dopant": "La", "codopant": "Sm", "share": 50}, "added_cations_1e14_per_cm2": {"La": 3.63, "Sm": 3.63}, "method": "Learned potentials made this structure. NEP89 quenched the two films, and PET-MAD relaxed them, and then, with every mass set to 25 u, melted the middle of the stack at 5000 K, held it at 3200 K for 4.5 ps, cooled it to 1400 K in 9 ps and then to 100 K, and relaxed it. r²SCAN in our DFT code at 500 eV (PAW, Γ point, dipole correction) then relaxed it for up to 12 steps, towards 0.12 eV/Å. Atoms tagged 0 stayed where the potentials put them, and those tagged 2 moved as one body. The undoped stacks' and crystalline oxides' values were calculated beforehand in our DFT code, with the same PAW files. A threshold shift is the vacuum step of a blank, which is the same stack with a layer of HfO₂, less this stack's. The learned potential is poor for open 4f shells, so it melted Y in place of Sm, and only the DFT relaxation tells the two apart. There Sm is trivalent, with its 4f electrons held in the core, so their levels are left out of the gap.", "check_against_measurements": "This method missed its check: for six elements, differences between mean shifts were 0.32 V off, where 0.25 was allowed and predicting no change gives 0.44. That supports a large change's direction, and not its size. The other quantities are unchecked. No measured shift was compared for Sm.", "limits": "There is no silicon channel, gate metal or fixed charge, and the layer was put at the interface by hand. The potentials have no explicit long-range electrostatics. PET-MAD's energies favour large dipoles more than r²SCAN's do, so it probably exaggerates differences between layers. The slab's free faces can set its gap. The melt's height is fixed by an assumed volume for each oxide, which the added thickness mostly repeats.", "note": "This is one small glass. Its step scatters from glass to glass by 0.6 to 1.2 V, depending on the layer, so only the mean of many is a prediction. A state's shares are as our DFT code divides it among the atoms, and another division would give other shares.", "caution": "Some of these results are doubtful; see the notes after them.", "zero_of_the_shifts": "The blank only adds HfO₂ to HfO₂, which should shift nothing, yet its vacuum step lies 0.26 ± 0.05 V from that of the stack with no layer, for an unknown cause. So the zero of these shifts is unsure by about that much, and those from the blank were mostly more negative than the measured ones.", "threshold_shift_of_all_cells_V": {"mean": -0.546, "standard_error": 0.072, "cells": 128, "mean_from_the_stack_with_no_layer": -0.282}, "r2SCAN": {"vacuum_step_hafnia_less_silica_eV": 0.183, "slab_gap_eV": 3.892, "highest_filled_state_shares": {"O": 0.95, "Si": 0.0, "Hf": 0.04, "Sm": 0.0, "La": 0.0}, "lowest_empty_state_shares": {"O": 0.58, "Si": 0.09, "Hf": 0.18, "Sm": 0.04, "La": 0.1}, "threshold_shift_V": -1.329, "largest_force_left_eV_per_angstrom": 0.096, "dopants": {"La": {"effective_coordination_number": 5.01, "oxygen_bond_angstrom": 2.405, "share_of_its_oxygens_on_Si": 0.35, "share_of_its_oxygens_on_Hf": 0.5}, "Sm": {"effective_coordination_number": 5.43, "oxygen_bond_angstrom": 2.336, "share_of_its_oxygens_on_Si": 0.21, "share_of_its_oxygens_on_Hf": 0.63}}, "Si_O_Si_bridges": 43, "oxygens_on_one_Si": 10, "O_O_bonds": 0}, "structure_from_the_learned_potentials": {"cell_angstrom": [10.5, 10.5, 29.0], "elements": "O O O O O O O O O Si O O Si Si O Si Si Si O O O O O O O Si O O O O O Si O O O O O O O O O O Si Si Si O Si O O O Si O O O Si Si O O Si Si Si O Si O Si Si O O Si O Si Si O Hf O O Hf Hf Hf O O Hf Hf O O O O Hf O O O O Hf Hf Hf Hf Hf O O O O Hf Hf O O O Hf O Hf O O O Hf Hf O O Hf O O Hf O Hf O O O Hf Hf O O O O O O Hf O O O O O O O O O O Sm O O O La La O O Sm O La Sm O O O La Sm O O O", "tags": "01101110110101000101001000100111001000011100110111111101000100000100111121112212122111121122111111222112222212221121222222121221111122122212111111111111111111111111", "positions_angstrom": [[2.528, 2.356, 7.653], [2.52, 7.422, 10.87], [8.952, 0.011, 10.587], [9.384, 2.866, 5.38], [0.956, 1.339, 12.526], [8.533, 2.76, 13.5], [7.83, 3.604, 16.249], [5.701, 1.542, 8.038], [4.74, 1.797, 10.341], [3.226, 7.551, 9.392], [9.777, 0.232, 5.65], [8.916, 7.905, 9.853], [1.121, 2.605, 8.427], [7.04, 2.232, 13.257], [4.651, 5.591, 5.11], [5.046, 5.304, 8.264], [5.757, 1.38, 6.425], [9.644, 9.338, 9.671], [10.267, 6.33, 7.465], [7.221, 0.848, 12.365], [6.161, 8.542, 7.768], [0.676, 4.146, 8.27], [1.988, 2.543, 14.647], [8.3, 8.687, 6.098], [2.06, 7.514, 8.251], [2.782, 2.344, 6.034], [0.716, 3.843, 12.263], [6.246, 7.569, 5.325], [6.214, 5.723, 7.232], [0.008, 6.923, 11.63], [4.151, 0.7, 12.813], [9.178, 6.559, 10.746], [2.756, 3.814, 5.346], [6.211, 10.37, 5.951], [7.297, 2.117, 10.049], [10.495, 1.789, 7.585], [9.468, 9.701, 8.104], [2.093, 6.323, 5.941], [4.251, 1.66, 5.812], [4.132, 8.9, 9.322], [1.251, 2.266, 10.004], [6.239, 7.742, 10.419], [6.706, 8.83, 6.271], [8.045, 3.649, 5.966], [1.157, 8.096, 11.506], [5.699, 2.929, 12.497], [3.29, 5.213, 5.929], [6.324, 2.09, 14.8], [0.618, 9.17, 10.366], [4.339, 6.346, 9.305], [4.424, 1.961, 11.905], [5.614, 4.034, 9.127], [7.525, 8.624, 12.67], [6.441, 10.194, 9.926], [1.117, 7.121, 6.98], [7.464, 0.639, 10.732], [1.428, 1.684, 5.385], [7.371, 4.934, 5.138], [9.78, 4.975, 8.232], [1.461, 2.57, 11.594], [6.162, 5.963, 5.627], [6.855, 2.518, 5.99], [9.676, 9.382, 6.533], [8.59, 4.231, 7.406], [10.389, 1.69, 5.954], [5.775, 8.84, 9.34], [3.717, 4.89, 7.459], [0.492, 8.458, 6.288], [6.306, 3.556, 15.7], [9.349, 5.31, 9.74], [5.845, 2.441, 9.351], [6.767, 7.412, 11.945], [3.425, 9.128, 23.89], [9.653, 4.575, 16.812], [0.09, 0.185, 20.26], [6.23, 2.781, 19.696], [1.676, 2.727, 23.46], [1.677, 7.976, 23.457], [8.387, 8.182, 16.835], [6.928, 6.687, 23.826], [8.521, 6.24, 17.384], [3.425, 5.312, 22.359], [5.176, 7.975, 23.458], [1.433, 0.79, 17.91], [9.6, 7.881, 15.275], [3.246, 0.223, 20.198], [8.802, 4.071, 18.657], [10.43, 0.062, 22.359], [8.168, 8.074, 19.169], [10.452, 5.708, 20.116], [10.424, 3.878, 23.883], [5.175, 9.442, 22.07], [1.706, 1.585, 19.791], [5.175, 0.862, 19.635], [4.879, 4.281, 19.104], [10.032, 0.621, 16.748], [7.484, 2.615, 18.213], [6.822, 5.364, 20.233], [10.427, 6.688, 23.826], [3.428, 1.438, 23.832], [1.677, 4.192, 22.068], [4.547, 7.443, 19.798], [0.105, 3.092, 14.044], [8.678, 9.446, 22.066], [1.678, 1.465, 21.878], [8.68, 6.717, 21.872], [8.676, 2.725, 23.453], [10.427, 9.13, 23.884], [8.82, 9.973, 19.614], [6.923, 3.876, 23.879], [5.173, 1.463, 21.872], [6.927, 1.436, 23.823], [8.526, 6.068, 19.539], [1.733, 5.474, 19.092], [5.176, 6.714, 21.874], [9.817, 9.372, 17.813], [5.174, 2.726, 23.453], [8.676, 4.195, 22.065], [8.682, 1.466, 21.87], [10.426, 5.311, 22.358], [1.679, 6.714, 21.874], [6.926, 0.06, 22.357], [0.447, 0.104, 15.086], [3.426, 3.879, 23.885], [1.349, 3.421, 19.097], [6.925, 5.312, 22.358], [3.426, 0.061, 22.363], [8.801, 1.16, 18.412], [6.448, 8.351, 16.271], [2.696, 7.461, 19.093], [3.553, 5.314, 20.25], [4.768, 9.204, 18.866], [1.679, 9.44, 22.066], [8.678, 7.978, 23.454], [6.963, 0.024, 20.263], [3.426, 6.687, 23.83], [10.427, 1.437, 23.829], [5.174, 4.193, 22.063], [0.786, 5.702, 17.284], [6.927, 9.128, 23.883], [6.137, 0.947, 17.824], [10.348, 4.882, 14.868], [3.335, 4.788, 17.718], [5.307, 6.305, 18.428], [5.912, 10.475, 15.986], [2.677, 8.007, 16.233], [3.766, 2.41, 19.114], [3.09, 2.945, 11.852], [2.666, 2.736, 16.819], [9.304, 9.583, 13.647], [5.538, 6.811, 12.783], [10.338, 2.652, 16.331], [2.373, 0.343, 14.069], [5.588, 3.452, 17.171], [4.145, 5.132, 12.867], [1.135, 6.83, 15.219], [7.911, 6.24, 11.678], [2.971, 5.859, 14.532], [3.682, 0.315, 16.063], [4.598, 6.598, 16.19], [2.751, 9.414, 17.841], [1.312, 8.718, 12.993], [5.611, 4.703, 14.853], [8.305, 10.374, 15.792]]}, "structure_after_r2SCAN": {"cell_angstrom": [10.5, 10.5, 29.0], "elements": "O O O O O O O O O Si O O Si Si O Si Si Si O O O O O O O Si O O O O O Si O O O O O O O O O O Si Si Si O Si O O O Si O O O Si Si O O Si Si Si O Si O Si Si O O Si O Si Si O Hf O O Hf Hf Hf O O Hf Hf O O O O Hf O O O O Hf Hf Hf Hf Hf O O O O Hf Hf O O O Hf O Hf O O O Hf Hf O O Hf O O Hf O Hf O O O Hf Hf O O O O O O Hf O O O O O O O O O O Sm O O O La La O O Sm O La Sm O O O La Sm O O O", "tags": "01101110110101000101001000100111001000011100110111111101000100000100111121112212122111121122111111222112222212221121222222121221111122122212111111111111111111111111", "positions_angstrom": [[2.528, 2.356, 7.653], [2.506, 7.434, 10.858], [8.907, 0.036, 10.558], [9.384, 2.866, 5.38], [0.816, 1.293, 12.362], [8.423, 3.05, 13.19], [7.597, 4.151, 15.883], [5.701, 1.542, 8.038], [4.67, 1.78, 10.304], [3.22, 7.556, 9.38], [9.777, 0.232, 5.65], [8.867, 7.914, 9.835], [1.121, 2.605, 8.427], [6.944, 2.5, 13.039], [4.651, 5.591, 5.11], [5.046, 5.304, 8.264], [5.757, 1.38, 6.425], [9.594, 9.341, 9.66], [10.267, 6.33, 7.465], [7.145, 1.008, 12.313], [6.161, 8.542, 7.768], [0.676, 4.146, 8.27], [1.702, 2.833, 14.346], [8.3, 8.687, 6.098], [2.06, 7.514, 8.251], [2.782, 2.344, 6.034], [0.59, 3.892, 11.947], [6.246, 7.569, 5.325], [6.214, 5.723, 7.232], [0.005, 6.882, 11.53], [4.269, 0.881, 12.908], [9.11, 6.565, 10.731], [2.756, 3.814, 5.346], [6.211, 10.37, 5.951], [7.268, 2.122, 9.998], [10.495, 1.789, 7.585], [9.468, 9.701, 8.104], [2.093, 6.323, 5.941], [4.251, 1.66, 5.812], [4.116, 8.899, 9.294], [1.257, 2.175, 9.945], [6.232, 7.69, 10.318], [6.706, 8.83, 6.271], [8.045, 3.649, 5.966], [1.093, 8.099, 11.418], [5.629, 3.142, 12.227], [3.29, 5.213, 5.929], [6.22, 2.478, 14.555], [0.59, 9.161, 10.272], [4.299, 6.317, 9.325], [4.372, 2.068, 11.864], [5.59, 4.034, 9.124], [7.477, 8.839, 12.41], [6.391, 10.198, 9.925], [1.117, 7.121, 6.98], [7.408, 0.657, 10.712], [1.428, 1.684, 5.385], [7.371, 4.934, 5.138], [9.78, 4.975, 8.232], [1.368, 2.548, 11.525], [6.162, 5.963, 5.627], [6.855, 2.518, 5.99], [9.676, 9.382, 6.533], [8.59, 4.231, 7.406], [10.389, 1.69, 5.954], [5.76, 8.843, 9.323], [3.717, 4.89, 7.459], [0.492, 8.458, 6.288], [6.087, 3.97, 15.365], [9.257, 5.32, 9.709], [5.799, 2.439, 9.352], [6.725, 7.535, 11.895], [3.087, 9.59, 23.467], [9.43, 5.008, 16.527], [-0.234, 0.651, 19.858], [5.946, 3.216, 19.319], [1.338, 3.189, 23.037], [1.339, 8.438, 23.034], [8.14, 8.602, 16.473], [6.59, 7.149, 23.403], [8.3, 6.669, 17.04], [3.087, 5.774, 21.936], [4.838, 8.437, 23.035], [1.095, 1.313, 17.568], [9.304, 8.241, 14.914], [2.91, 0.683, 19.761], [8.523, 4.496, 18.316], [10.092, 0.524, 21.936], [7.826, 8.506, 18.787], [10.14, 6.183, 19.698], [10.086, 4.34, 23.46], [4.837, 9.904, 21.647], [1.406, 2.098, 19.402], [4.866, 1.305, 19.204], [4.616, 4.749, 18.731], [9.769, 1.037, 16.468], [7.201, 3.055, 17.863], [6.462, 5.806, 19.808], [10.089, 7.15, 23.403], [3.09, 1.9, 23.409], [1.339, 4.654, 21.645], [4.295, 7.886, 19.376], [-0.117, 3.507, 13.819], [8.34, 9.908, 21.643], [1.34, 1.927, 21.455], [8.342, 7.179, 21.449], [8.338, 3.187, 23.03], [10.089, 9.592, 23.461], [8.499, 10.397, 19.258], [6.585, 4.338, 23.456], [4.835, 1.925, 21.449], [6.589, 1.898, 23.4], [8.206, 6.512, 19.159], [1.453, 5.947, 18.712], [4.838, 7.176, 21.452], [9.561, 9.769, 17.503], [4.836, 3.188, 23.03], [8.338, 4.657, 21.642], [8.344, 1.928, 21.447], [10.088, 5.773, 21.935], [1.341, 7.176, 21.452], [6.588, 0.522, 21.934], [0.292, 0.224, 14.992], [3.088, 4.341, 23.463], [1.035, 3.921, 18.644], [6.587, 5.774, 21.935], [3.088, 0.523, 21.94], [8.483, 1.565, 18.045], [6.206, 8.691, 15.876], [2.432, 7.883, 18.663], [3.266, 5.774, 19.842], [4.484, 9.656, 18.476], [1.341, 9.902, 21.643], [8.34, 8.44, 23.031], [6.634, 0.471, 19.856], [3.088, 7.149, 23.407], [10.089, 1.899, 23.407], [4.836, 4.655, 21.64], [0.534, 6.215, 16.916], [6.589, 9.59, 23.46], [5.868, 1.398, 17.424], [10.127, 5.287, 14.552], [3.085, 5.263, 17.314], [5.04, 6.772, 17.994], [5.616, 10.841, 15.557], [2.627, 8.629, 15.602], [3.465, 2.899, 18.774], [2.992, 2.955, 11.797], [2.452, 3.182, 16.455], [9.181, 10.001, 13.389], [5.43, 7.085, 12.726], [10.016, 3.042, 15.953], [2.252, 0.378, 13.989], [5.359, 3.898, 16.827], [3.93, 5.417, 12.476], [0.922, 7.268, 14.803], [7.866, 6.324, 11.718], [2.752, 6.149, 14.091], [3.402, 0.88, 15.925], [4.416, 7.006, 15.727], [2.386, 9.871, 17.5], [1.187, 8.784, 12.864], [5.288, 4.99, 14.464], [8.084, 10.744, 15.442]]}, "notes_on_the_results": {"known_limit": "Where our DFT code holds a lanthanide's 4f shell in the core, it uses pslibrary's PAW files with an added f projector. That projector was set by agreement with VASP, so a repeat in VASP isn't wholly independent. "}, "run_times": ["melt and quench of 2 cells with the learned potential PET-MAD, 64 runs (164 atoms): 2,513 to 6,662 s each on 4 vCPUs (AMD EPYC, Intel Xeon).", "r²SCAN relaxation in our DFT code, 128 runs (164 atoms): 166 to 1,082 s each on 16 vCPUs (AMD EPYC, Intel Xeon).", "HSE06 single point in our DFT code, 4 runs (164 atoms): 564 to 1,004 s each on 16 vCPUs (AMD EPYC, Intel Xeon)."]}